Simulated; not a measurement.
{"formula": "La2Co3RuSi4", "space_group": "P-4m2", "property": "magnetic moments under pressure", "method": {"name": "r²SCAN, from cells of slightly less and more volume with the shape and atoms relaxed, at 0 K", "program": "dft", "known_error": "In our tests of r²SCAN on three strongly magnetic metals, the net moment's fall with pressure was within 12% of the measured one in two of them, but three times too small in YFe₂, and in 29 crystals whose d ln m/d ln V was 1 or more, another meta-GGA found no magnetic order in half, and typically differed by a factor of two in the rest."}, "notes": ["The remaining notes are on the crystal's structure and ground state.", "r²SCAN puts the magnetic metals Cr, Fe and Co too low in energy beside many of their compounds, so one that has been made can seem unstable, most of all where that element is among its competing phases.", "r²SCAN can give a metal moments that are too large, or that the real one lacks, and can choose the wrong order."], "caution": "The crystal's structure or ground state is in some doubt; see the notes after the results.", "structure": {"cell": {"a": 4.069, "c": 10.038}, "sites": [["La", "2g", 0, 0.5, 0.2436], ["Co", "1a", 0, 0, 0], ["Co", "1b", 0.5, 0.5, 0], ["Co", "1c", 0.5, 0.5, 0.5], ["Ru", "1d", 0, 0, 0.5], ["Si", "2g", 0, 0.5, 0.6123], ["Si", "2g", 0, 0.5, 0.896]], "relaxed_in": "r²SCAN", "starting_structure": "a calculated one, made by putting other elements into a structure from the Materials Project or the Crystallography Open Database and relaxing it with the learned potential PET-OMat"}, "values": {"log_moment_slope_with_log_volume": 1.84, "hydrostatic_bulk_modulus_GPa": 112}, "ground_state": {"method": "r²SCAN", "program": "dft", "energy_above_hull_meV_per_atom": 6, "magnetic_order": "ferromagnetic", "kind_of_order_is_decided_in_this_method": false}, "notes_on_the_results": {"notes": ["With 2% less and more volume (steps of 0.02 in ln V), and the shape and atoms relaxed, in the same magnetic order, the pressure changes by +2.37 and −2.10 GPa, which is a bulk modulus of 112 GPa. Each 1% of volume changes a by 0.21% and c by 0.59%.", "The integral of the spin density's size, which is 0.17 μB per atom, changes by −3.66% when squeezed and by +3.69% when stretched, so d ln m/d ln V is 1.84. The net moment changes by −0.047 and +0.041 μB per formula unit.", "The remaining notes are on the crystal's structure and ground state.", "The magnetic order is undecided, since the lowest states are too close to rank with confidence."]}, "run_times": {"this_property": ["r²SCAN relaxation in a fixed cell, 7 runs (10 atoms, 576 k-points, spin-polarised): from 21 s (2 steps) to 53 s (4 steps) on 16 vCPUs (AMD EPYC), summing to 4.2 min."]}}